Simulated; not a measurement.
{"formula": "GeS", "space_group": "P3m1", "property": "spin–orbit splittings at the band edges", "method": {"name": "r²SCAN with spin–orbit coupling", "program": "dft", "known_error": "In our tests on 11 semiconductors with no atom heavier than tellurium, r²SCAN's split-off energies were typically 5% under the measured ones (in Carrier and Wei, arXiv:cond-mat/0403409), while its gaps are usually too narrow, and its spin splittings have had only one test against measurement (Sakano et al., arXiv:1205.3005)."}, "notes": ["The bands, and so the gap, were made self-consistent with spin–orbit coupling, with no atom moved.", "Coordinates of k are in the reciprocal axes of the conventional cell."], "caution": "The crystal's structure or ground state is in some doubt; see the notes after the results.", "values": {"r²SCAN_gap_without_the_coupling_eV": 0.78, "r²SCAN_gap_with_the_coupling_eV": 0.74, "valence_top_at": "near k = (0.04, 0, 0.5)", "conduction_bottom_at": "H", "valence_spin_splitting_meV": 11, "valence_spin_splitting_coefficient_α_eV_Å": 0.08, "conduction_spin_splitting_meV": 53}, "measured": ["Measured on GeS (orthorhombic, Pnma): band gap 1.8 eV.", "Measured on GeS (Pnma): band gap 1.6 eV.", "Measured on GeS (phase not stated): band gap 1.65 eV (direct)."], "structure": {"cell": {"a": 3.469, "c": 4.555}, "sites": [["Ge", "1a", 0, 0, 0], ["S", "1b", "1/3", "2/3", 0.2957]], "relaxed_in": "r²SCAN+rVV10", "starting_structure": "a calculated one from the Alexandria database"}, "ground_state": {"method": "r²SCAN+rVV10", "program": "dft", "energy_above_hull_meV_per_atom": 86, "magnetic_order": "none"}, "notes_on_the_results": {"notes": ["Without the coupling, neither edge is a threefold level that lies clear of the other bands, so no split-off energy is given.", "Spins at the valence edge: the band's two branches lie 11 meV apart. The edge lies 0.087 Å⁻¹ from A, where time reversal makes them meet, and 6.5 meV higher than the band there. Near A they part by 2αk, with a linear coefficient α of 0.08 eV Å across [0 0 1] and next to nothing along it. The spins circle round the point at right angles to k, in Rashba's pattern. Their component along any one axis makes up at most 50% of their squared length, with each direction of k weighted by its splitting squared. Rashba's pattern makes up 100% of the spins' squared length, with the same weights.", "Spins at the conduction edge: the band's two branches lie 53 meV apart, with their spins along [0 0 1]. The edge is a valley away from the k-points at which time reversal makes them meet, so it has no linear coefficient.", "The remaining notes are on the crystal's structure and ground state.", "Another structure of this formula, a measured one (COD 2107064) in space group Pnma, lies 66 meV per atom below the crystal.", "At its size, the gap in r²SCAN+rVV10 is typically 20 to 40% too narrow, by our tests, and can be under half the real one."]}, "run_times": {"this_property": ["r²SCAN single point, 2 runs (2 atoms): 4 s (240 k-points) and 6 s (864 k-points) on 4 vCPUs (AMD EPYC).", "r²SCAN single point with band energies, 2 runs (2 atoms, 525 k-points): 5 s (bands at 7 k-points) and 8 s (bands at 251 k-points) on 4 vCPUs (AMD EPYC).", "r²SCAN+SOC single point with band energies (2 atoms, 384 k-points, with a search for the band edges over many further k-points): 16 s on 4 vCPUs (AMD EPYC).", "Together these used 2.6 vCPU-minutes."]}}